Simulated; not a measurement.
{"formula": "Y2Mg17", "space_group": "R-3m", "property": "surface energy and work function", "of": {"face": "(0 1 -1 2)", "terminations": ["Mg (out of 3 Mg), with 3 Mg at 1.12 Å and 3 Mg at 1.74 Å beneath it as cut", "2 Mg (out of 3 Mg), with 3 Mg at 1.11 Å and 3 Mg at 1.74 Å beneath it as cut"]}, "method": {"name": "r²SCAN on a slab", "program": "dft", "known_error": "In our r²SCAN tests, work functions were 0.2 eV too low on average and up to 0.7 (37 faces of 16 crystals), and five elements' mean surface energies within 21% of measurement; compounds' are untested."}, "notes": ["The surface stress is rough: in our test on one face of a metal, it went from 0.8 to 1.9 N/m with the mesh and the thickness.", "The cut shares one plane's atoms unevenly between the two sides, and a face that ends in a whole plane can have very different values.", "The cut breaks 32.9 Mg–Mg (2.90 to 3.45 Å) and 11.4 Y–Mg (3.55 to 4.01 Å) bonds per nm², for the two new faces together.", "The slab's two sides differ, so its energy and stress are their means, and any pair of numbers is in the order of the terminations.", "The slab is bare and stoichiometric. A learned potential (PET-OMat) chose its cut and starting positions, from which r²SCAN relaxed it, with its middle held. A reconstruction may have been missed, and no other thickness was tried."], "values": {"mean_surface_energy_J_per_m2": 0.88, "work_function_eV": [3.72, 3.5], "mean_tensile_surface_stress_averaged_over_directions_N_per_m": 0.5, "outer_atoms_move_out_from_slab_middle_A": [{"Mg": -0.17}, {"Mg": -0.12}]}, "structure": {"cell": {"a": 10.183, "c": 15.167}, "sites": [["Y", "6c", 0, 0, 0.3295], ["Mg", "6c", 0, 0, 0.0992], ["Mg", "9d", 0.5, 0, 0.5], ["Mg", "18f", 0.3044, 0, 0], ["Mg", "18h", 0.1628, 0.8372, 0.4855]], "relaxed_in": "r²SCAN", "starting_structure": "a calculated one from the Alexandria database", "slab": {"atoms": 38, "thickness_A": 11.5, "surface_cell": {"a": 7.75, "b": 10.18, "gamma": 90.0}}}, "ground_state": {"method": "r²SCAN", "program": "dft", "energy_above_hull_meV_per_atom": 14, "magnetic_order": "none"}, "notes_on_the_results": {"notes": ["Another cut of this face gives 0.89 J/m², as the mean of its two sides.", "Another cut of this face gives 0.87 J/m²."]}, "run_times": {"this_property": ["The learned potential PET-OMat, first guess at the structure, which DFT may not use (19 atoms): 10 s on 4 vCPUs (AMD EPYC).", "The learned potential PET-OMat, screening and relaxations of candidate slabs, 3 runs (at most 112 atoms): from 2.6 min (1 face) to 5.1 min (12 faces) on 16 vCPUs (AMD EPYC), summing to 11 min.", "r²SCAN relaxation in a fixed cell, 7 runs (cell with vacuum): from 75 s (38 atoms, 20 k-points, 4 steps) to 2.9 min (76 atoms, 10 k-points, 5 steps) on 16 vCPUs (Intel Xeon), summing to 12 min.", "r²SCAN single point, 12 runs: from 30 s (19 atoms, 441 k-points) to 2.4 min (76 atoms, 21 k-points, cell with vacuum) on 16 vCPUs (Intel Xeon), summing to 15 min.", "Together these used 10 vCPU-hours.", "These runs were for 7 cuts of its faces together."]}}